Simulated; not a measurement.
{"series": "Core levels after adsorption of the compounds MCl5 on amorphous HfO₂ with 6.7 OH per nm²", "what_changes": "the central atom M", "about": "These values are gathered from the members' own records, and the series may have further members that aren't given here. A pair of members is compared in the methods that have both. The methods disagree on it if two put it in opposite orders, each by more than any stated margin, and it's otherwise too close to tell if one is within that margin. Signs are counted likewise. A percentage is null where the mean size is within the margin. Agreement between methods doesn't show that they're right.", "quantities": [{"quantity": "shift of the named atom's line from the free molecule's, in eV", "methods_and_checks": ["Plane-wave PAW DFT in VASP 6.6.1, as the difference of total energies with and without a core hole, corrected on a surface for the hole's periodic images. Each functional takes the same structure, which r²SCAN+rVV10 in our DFT code relaxed, mostly from a learned potential's proposal. Each element's binding energies are tied to one measured line, so the functionals' agreement on their size shows little, and it's their changes between members that test them. The runs have a frozen core, and on our test molecules r²SCAN's 2p shifts of Al, Si, P and S were on average 6 to 7% larger than all-electron PySCF's, by up to 0.6 eV, and some metals' were off by as large a share or more. A small shift whose initial- and final-state parts nearly cancel can be off by a larger one. A member with unlike atoms of an element gives the sort that its note names. Unless the quantity names an element, that atom can be of another element from one member to the next, as the one that binds comes first. Outside metals each face has its own zero, its vacuum level, so a change of binding energy between faces includes that of their potentials, and spectra wouldn't show it as it stands. Members can differ in their site and coverage, and their own records have the known errors."], "members": [{"member": "NbCl5", "note": "3d5/2 of Nb in NbCl5, bonded to 5 Cl, and to O of the surface; counted from free NbCl5's Nb bonded to 5 Cl; its own record has a doubt; its sort is unchecked against measurements. Its energy was slow to settle, probably as electrons drifted into a level that the hole pulls down, so every functional's value may include some or all of that transfer.", "r²SCAN": -2.68, "HSE06": -2.58, "PBEsol": -2.71}, {"member": "TaCl5", "note": "4f7/2 of Ta in TaCl5, bonded to 5 Cl, and to O of the surface; counted from free TaCl5's Ta bonded to 5 Cl; its sort is unchecked against measurements", "r²SCAN": -2.67, "HSE06": -2.59, "PBEsol": -2.7}], "agreement": {"margin": 0.1, "all methods": {"on_each_member's_sign": {"agree": 2, "disagree": 0}, "on_each_pair's_order": {"agree": 0, "disagree": 0, "too_close_to_tell": 1}}, "HSE06 against r²SCAN": {"on_each_member's_sign": {"agree": 2, "disagree": 0}, "on_each_pair's_order": {"agree": 0, "disagree": 0, "too_close_to_tell": 1}, "mean_difference": 0.09, "mean_absolute_difference_as_percent_of_the_mean_size": 3.4, "mean_absolute_difference_in_changes_between_members_as_percent_of_their_mean_size": null}, "PBEsol against r²SCAN": {"on_each_member's_sign": {"agree": 2, "disagree": 0}, "on_each_pair's_order": {"agree": 0, "disagree": 0, "too_close_to_tell": 1}, "mean_difference": -0.03, "mean_absolute_difference_as_percent_of_the_mean_size": 1.1, "mean_absolute_difference_in_changes_between_members_as_percent_of_their_mean_size": null}}}, {"quantity": "Cl 2p3/2 binding energy from the clean face's vacuum level, in eV", "methods_and_checks": ["Plane-wave PAW DFT in VASP 6.6.1, as the difference of total energies with and without a core hole, corrected on a surface for the hole's periodic images. Each functional takes the same structure, which r²SCAN+rVV10 in our DFT code relaxed, mostly from a learned potential's proposal. Each element's binding energies are tied to one measured line, so the functionals' agreement on their size shows little, and it's their changes between members that test them. The runs have a frozen core, and on our test molecules r²SCAN's 2p shifts of Al, Si, P and S were on average 6 to 7% larger than all-electron PySCF's, by up to 0.6 eV, and some metals' were off by as large a share or more. A small shift whose initial- and final-state parts nearly cancel can be off by a larger one. A member with unlike atoms of an element gives the sort that its note names. Unless the quantity names an element, that atom can be of another element from one member to the next, as the one that binds comes first. Outside metals each face has its own zero, its vacuum level, so a change of binding energy between faces includes that of their potentials, and spectra wouldn't show it as it stands. Members can differ in their site and coverage, and their own records have the known errors."], "members": [{"member": "NbCl5", "note": "2p3/2 of Cl in NbCl5, bonded to Nb, and to Hf of the surface; its sort is unchecked against measurements", "r²SCAN": 203.17, "HSE06": 203.23, "PBEsol": 203.17}, {"member": "TaCl5", "note": "2p3/2 of Cl in TaCl5, bonded to Ta, and to Hf of the surface; its sort is unchecked against measurements", "r²SCAN": 203.32, "HSE06": 203.38, "PBEsol": 203.31}], "agreement": {"margin": 0.1, "all methods": {"on_each_member's_sign": {"agree": 2, "disagree": 0}, "on_each_pair's_order": {"agree": 1, "disagree": 0}}, "HSE06 against r²SCAN": {"on_each_member's_sign": {"agree": 2, "disagree": 0}, "on_each_pair's_order": {"agree": 1, "disagree": 0}, "mean_difference": 0.06, "mean_absolute_difference_as_percent_of_the_mean_size": 0.0, "mean_absolute_difference_in_changes_between_members_as_percent_of_their_mean_size": 0.0}, "PBEsol against r²SCAN": {"on_each_member's_sign": {"agree": 2, "disagree": 0}, "on_each_pair's_order": {"agree": 1, "disagree": 0}, "mean_difference": -0.005, "mean_absolute_difference_as_percent_of_the_mean_size": 0.0, "mean_absolute_difference_in_changes_between_members_as_percent_of_their_mean_size": 6.7}}}, {"quantity": "shift from the substrate's own line, of a surface atom that the species has changed, in eV", "methods_and_checks": ["Plane-wave PAW DFT in VASP 6.6.1, as the difference of total energies with and without a core hole, corrected on a surface for the hole's periodic images. Each functional takes the same structure, which r²SCAN+rVV10 in our DFT code relaxed, mostly from a learned potential's proposal. Each element's binding energies are tied to one measured line, so the functionals' agreement on their size shows little, and it's their changes between members that test them. The runs have a frozen core, and on our test molecules r²SCAN's 2p shifts of Al, Si, P and S were on average 6 to 7% larger than all-electron PySCF's, by up to 0.6 eV, and some metals' were off by as large a share or more. A small shift whose initial- and final-state parts nearly cancel can be off by a larger one. A member with unlike atoms of an element gives the sort that its note names. Unless the quantity names an element, that atom can be of another element from one member to the next, as the one that binds comes first. Outside metals each face has its own zero, its vacuum level, so a change of binding energy between faces includes that of their potentials, and spectra wouldn't show it as it stands. Members can differ in their site and coverage, and their own records have the known errors."], "members": [{"member": "NbCl5", "note": "4f7/2 of surface Hf bonded to 6 O, and to Cl of the species; its sort is unchecked against measurements", "r²SCAN": 0.76, "HSE06": 0.82, "PBEsol": 0.66}, {"member": "TaCl5", "note": "4f7/2 of surface Hf bonded to 6 O, and to Cl of the species; its sort is unchecked against measurements", "r²SCAN": 0.75, "HSE06": 0.81, "PBEsol": 0.66}], "agreement": {"margin": 0.1, "all methods": {"on_each_member's_sign": {"agree": 2, "disagree": 0}, "on_each_pair's_order": {"agree": 0, "disagree": 0, "too_close_to_tell": 1}}, "HSE06 against r²SCAN": {"on_each_member's_sign": {"agree": 2, "disagree": 0}, "on_each_pair's_order": {"agree": 0, "disagree": 0, "too_close_to_tell": 1}, "mean_difference": 0.06, "mean_absolute_difference_as_percent_of_the_mean_size": 7.9, "mean_absolute_difference_in_changes_between_members_as_percent_of_their_mean_size": null}, "PBEsol against r²SCAN": {"on_each_member's_sign": {"agree": 2, "disagree": 0}, "on_each_pair's_order": {"agree": 0, "disagree": 0, "too_close_to_tell": 1}, "mean_difference": -0.095, "mean_absolute_difference_as_percent_of_the_mean_size": 12.6, "mean_absolute_difference_in_changes_between_members_as_percent_of_their_mean_size": null}}}]}